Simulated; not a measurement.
{"formula": "Pd3Te2", "space_group": "Cmcm", "property": "plasma frequency and Fermi velocity", "method": {"name": "r²SCAN", "program": "The DFT code and BoltzTraP2 26.3.1", "known_error": "In our tests on 28 metals, its plasma frequencies missed the measured ones by 13% in the median and were mostly too high, most of all in the magnets Fe and FeSn, at 1.7 and 2.6 times the measured."}, "notes": ["BoltzTraP2 interpolated the bands from 1224 irreducible k-points. The sums over the Fermi surface are at 300 K, without spin–orbit coupling. The plasma frequency is Drude's, unscreened. All electrons are taken to have one mean free path λ, which isn't calculated. Correlations that make electrons heavier are left out.", "The remaining notes are on the crystal's structure and ground state.", "A real form can lie above another if it is made at high pressure or temperature. DFT can also misrank two forms, as r²SCAN puts rutile above anatase, and hcp Co above bcc."], "caution": "Some of these results are doubtful; see the notes after them.", "structure": {"cell": {"a": 3.903, "b": 12.818, "c": 7.932}, "sites": [["Pd", "4c", 0, 0.4655, 0.25], ["Pd", "8f", 0, 0.3381, 0.5688], ["Te", "4a", 0, 0, 0], ["Te", "4c", 0, 0.2578, 0.25]], "relaxed_in": "r²SCAN", "starting_structure": "a calculated one from the Materials Project"}, "values": {"plasma_frequency_eV": 4.76, "rms_fermi_velocity_1e5_m_per_s": 5.74, "resistivity_times_mean_free_path_1e-16_ohm_m2": 13.3, "lowest_plasma_frequency_eV": 3.51, "highest_plasma_frequency_eV": 5.52, "resistivity_times_mean_free_path_along_best_axis_1e-16_ohm_m2": 10.4, "resistivity_times_mean_free_path_along_worst_axis_1e-16_ohm_m2": 21.4}, "ground_state": {"method": "r²SCAN", "program": "dft", "energy_above_hull_meV_per_atom": 63, "magnetic_order": "none"}, "notes_on_the_results": {"notes": ["The plasma frequency is 5.52 eV along c, 5.03 along a and 3.51 along b, with a root mean square of 4.76.", "The resistivity times λ is 10.4 × 10⁻¹⁶ Ω m² along c, 12.2 along a and 21.4 along b, with a harmonic mean of 13.3.", "A check of the slopes at some points suggests that the interpolation makes the plasma frequency about 4% too low.", "The remaining notes are on the crystal's structure and ground state.", "The crystal lies 63 meV per atom above another structure of this formula, one from OQMD in space group R32."]}, "run_times": {"this_property": ["r²SCAN single point with band energies, 8 runs (10 atoms, 240 k-points): from 13 s (bands at 81 k-points) to 49 s (bands at 612 k-points) on 16 vCPUs, summing to 4.3 min.", "BoltzTraP2, band interpolation and Boltzmann transport, 4 runs (10 atoms, 6 bands): from 8 s (81 irreducible k-points) to 11 s (1,224 irreducible k-points) on 4 vCPUs (Intel Xeon), summing to 37 s.", "Together these used 71 vCPU-minutes."]}}